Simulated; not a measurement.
{"material": "amorphous SiO₂/largely crystalline HfO₂ with an oxide layer of 50% Eu and 50% Lu, at 10.9×10¹⁴ cations/cm²", "family": "thinner and thicker dipole layers between amorphous silica and largely crystalline hafnia", "design": {"dopant": "Eu", "codopant": "Lu", "share": 50, "cations": 12}, "added_cations_1e14_per_cm2": {"Eu": 5.44, "Lu": 5.44}, "method": "Learned potentials made this structure. NEP89 quenched the two films, and PET-MAD relaxed them, and then, with every mass set to 25 u, melted the middle of the stack at 5000 K, held it at 3200 K for 4.5 ps, cooled it to 1400 K in 9 ps and then to 100 K, and relaxed it. r²SCAN in VASP at 420 eV (PAW, Γ point, dipole correction) then relaxed it for up to 12 steps, towards 0.12 eV/Å. Atoms tagged 0 stayed where the potentials put them, and those tagged 2 moved as one body. A threshold shift is the vacuum step of a blank, which is the same stack with a layer of HfO₂, less this stack's. The learned potential is poor for open 4f shells, so it melted Y in place of Eu, and only the DFT relaxation tells the two apart. There Eu is trivalent, with its 4f electrons held in the core, so their levels are left out of the gap. Our DFT code has no PAW file of Eu, Gd or Yb with 4f in the core, so VASP calculated these cells. The undoped ones are our DFT code's. The blank's layer has as many cations as this one. What HSE06 adds to the blank is taken from a blank with eight. No cell was tested for whether bonds still join the silica to the hafnia.", "check_against_measurements": "At this dose the method failed its check. With La, Al and Y, mean shifts from the blank were 0.37 V off, where predicting no shift gives 0.29, though the three came out in the measured order. From the stack with no layer, which wasn't the check's zero, they were 0.20 V off. The measured values were interpolated or scaled from other doses, and the other elements and quantities are unchecked at this one. No measured shift was compared for Eu. No measured shift was compared for Lu.", "limits": "There is no silicon channel, gate metal or fixed charge, and the layer was put at the interface by hand. The potentials have no explicit long-range electrostatics. PET-MAD's energies favour large dipoles more than r²SCAN's do, so it probably exaggerates differences between layers. The slab's free faces can set its gap. The melt's height is fixed by an assumed volume for each oxide, which the added thickness mostly repeats.", "note": "This is one small glass. Its step scatters from glass to glass by 0.6 to 1.2 V, depending on the layer, so only the mean of many is a prediction. A state's shares are of its weight inside VASP's PAW spheres, and another division would give other shares.", "zero_of_the_shifts": "The blank only adds HfO₂ to HfO₂, which should shift nothing, yet its vacuum step lies 0.41 ± 0.05 V from that of the stack with no layer, for an unknown cause. So the zero of these shifts is unsure by about that much, and those from the blank were mostly more negative than the measured ones.", "threshold_shift_of_all_cells_V": {"mean": -0.545, "standard_error": 0.083, "cells": 128, "mean_from_the_stack_with_no_layer": -0.135}, "r2SCAN": {"vacuum_step_hafnia_less_silica_eV": -0.645, "slab_gap_eV": 3.857, "highest_filled_state_shares": {"Si": 0.0, "O": 0.91, "Hf": 0.08, "Lu": 0.0, "Eu": 0.0}, "lowest_empty_state_shares": {"Si": 0.1, "O": 0.32, "Hf": 0.18, "Lu": 0.2, "Eu": 0.21}, "threshold_shift_V": -0.878, "largest_force_left_eV_per_angstrom": 0.162, "dopants": {"Eu": {"effective_coordination_number": 5.28, "oxygen_bond_angstrom": 2.32, "share_of_its_oxygens_on_Si": 0.3, "share_of_its_oxygens_on_Hf": 0.57}, "Lu": {"effective_coordination_number": 5.19, "oxygen_bond_angstrom": 2.197, "share_of_its_oxygens_on_Si": 0.57, "share_of_its_oxygens_on_Hf": 0.35}}, "Si_O_Si_bridges": 40, "oxygens_on_one_Si": 16, "O_O_bonds": 0}, "structure_from_the_learned_potentials": {"cell_angstrom": [10.5, 10.5, 30.0], "elements": "Si O O O O O O O O O Si Si O Si O O O O O Si O O Si Si Si O O Si O O O O O Si Si Si Si O O O Si O Si O O Si O Si O O O O O O O Si Si O O Si O Si Si O O Si O O O O O Si Hf Hf O Hf Hf O O O Hf O Hf O O O O O O O O O O O Hf Hf O O O O O O O O O O O Hf O O O Hf O Hf Hf O Hf O O Hf O Hf Hf O O Hf O O Hf O O Hf Hf O Hf O O O Hf O Hf O O Hf O O O O Lu Eu Lu O Eu Lu O Eu O O O Lu Eu Eu O O O O O O Eu O O Lu Lu O", "tags": "010010000000111110100001100110100011110101010110101010110010011000011110111212122212222222211122112221121221121212111212122211122111212111121221111111111111111111111111111111", "positions_angstrom": [[1.001, 0.464, 6.007], [5.262, 7.873, 11.674], [0.733, 9.462, 5.38], [10.414, 1.648, 5.665], [4.704, 7.231, 15.505], [9.079, 9.995, 8.344], [3.467, 5.588, 7.219], [7.79, 6.24, 5.019], [2.524, 7.428, 5.394], [0.857, 7.606, 7.331], [3.625, 1.691, 6.47], [9.263, 5.832, 5.601], [0.648, 9.156, 9.848], [5.878, 9.364, 11.088], [7.087, 6.096, 11.564], [7.363, 3.527, 12.036], [9.49, 4.985, 11.541], [1.061, 4.887, 7.568], [9.589, 9.67, 12.162], [0.24, 6.236, 7.961], [2.949, 3.075, 6.957], [9.174, 3.035, 7.698], [0.988, 7.881, 5.729], [7.947, 4.757, 11.159], [4.095, 3.542, 10.368], [4.939, 6.402, 5.07], [7.831, 2.153, 5.64], [4.924, 5.689, 15.109], [4.926, 4.955, 10.82], [4.55, 7.909, 7.151], [4.898, 2.289, 9.65], [6.599, 3.22, 7.698], [0.977, 0.293, 7.612], [2.572, 4.368, 7.831], [0.372, 10.0, 11.249], [0.064, 10.357, 8.879], [0.28, 5.892, 11.134], [7.268, 9.135, 10.215], [10.41, 6.859, 5.009], [4.15, 5.462, 13.673], [3.802, 6.824, 6.186], [8.038, 2.255, 9.849], [9.294, 2.764, 6.075], [7.828, 4.767, 9.521], [5.089, 1.95, 5.803], [5.671, 6.446, 10.877], [2.931, 4.036, 9.36], [7.906, 3.385, 8.675], [1.711, 10.293, 12.082], [3.947, 0.714, 7.704], [6.324, 10.174, 12.393], [9.305, 6.053, 7.225], [10.458, 0.852, 10.265], [6.349, 5.993, 7.18], [0.407, 7.105, 12.245], [2.088, 10.31, 13.712], [7.565, 9.588, 8.674], [6.233, 4.165, 5.244], [1.564, 4.977, 11.488], [6.339, 5.727, 5.574], [6.504, 0.295, 8.449], [5.02, 0.775, 8.966], [7.606, 6.621, 15.338], [2.498, 0.951, 5.559], [7.126, 8.416, 7.655], [6.422, 2.822, 6.111], [9.533, 4.225, 5.349], [0.157, 6.332, 9.576], [5.6, 7.03, 9.401], [3.62, 3.007, 11.812], [4.772, 10.143, 10.148], [5.906, 7.376, 7.886], [5.308, 3.222, 20.883], [0.106, 5.262, 19.44], [6.843, 4.512, 21.273], [8.808, 7.18, 24.563], [1.972, 2.942, 20.874], [1.805, 8.434, 22.978], [3.661, 7.179, 21.154], [1.808, 0.46, 23.173], [3.557, 9.846, 23.462], [5.307, 8.434, 22.98], [5.331, 8.36, 20.806], [0.06, 6.03, 24.986], [3.557, 3.223, 24.933], [8.808, 5.708, 23.176], [0.058, 8.47, 24.935], [5.306, 3.184, 22.977], [7.053, 3.222, 24.932], [7.057, 8.472, 24.938], [3.559, 0.783, 24.987], [6.982, 7.21, 20.968], [3.484, 9.655, 21.121], [7.096, 9.68, 21.318], [3.558, 4.595, 23.462], [0.058, 9.845, 23.464], [3.717, 1.962, 20.522], [0.36, 4.292, 21.19], [0.058, 3.222, 24.931], [7.056, 0.783, 24.991], [1.808, 3.185, 22.977], [8.92, 4.235, 18.717], [0.382, 5.846, 17.469], [3.558, 6.032, 24.989], [8.709, 9.388, 19.22], [8.807, 8.434, 22.98], [5.309, 0.459, 23.172], [8.91, 2.477, 17.796], [10.084, 1.989, 13.08], [5.306, 5.709, 23.173], [9.454, 3.246, 15.976], [7.057, 9.845, 23.466], [2.086, 4.074, 19.154], [1.809, 7.18, 24.56], [3.607, 5.757, 19.693], [3.822, 1.869, 17.501], [3.169, 3.77, 17.357], [8.806, 0.458, 23.177], [5.555, 9.737, 19.152], [5.308, 1.93, 24.56], [3.512, 4.43, 21.35], [8.807, 1.93, 24.562], [5.307, 7.18, 24.562], [7.056, 6.033, 24.986], [1.641, 6.68, 19.744], [0.153, 4.957, 15.717], [10.301, 0.952, 17.321], [0.058, 0.783, 24.987], [1.809, 1.932, 24.56], [9.285, 6.621, 19.986], [0.054, 9.344, 21.244], [1.925, 8.343, 20.879], [7.056, 4.596, 23.462], [7.154, 1.579, 17.725], [0.058, 4.596, 23.461], [1.54, 3.397, 16.364], [5.23, 7.018, 19.189], [5.053, 4.319, 19.139], [8.682, 8.27, 20.919], [1.81, 5.71, 23.17], [7.225, 0.405, 19.579], [3.554, 8.473, 24.932], [8.807, 3.184, 22.978], [10.446, 0.066, 19.189], [1.156, 4.35, 14.007], [3.231, 5.886, 17.654], [3.483, 9.038, 17.499], [7.63, 8.002, 14.417], [5.419, 8.264, 17.343], [5.47, 3.611, 13.164], [9.861, 8.158, 13.85], [9.032, 1.474, 19.589], [1.953, 7.562, 17.206], [0.391, 1.684, 15.287], [5.978, 2.002, 14.263], [8.411, 1.417, 11.796], [5.859, 9.838, 15.931], [9.119, 6.112, 14.998], [1.317, 1.31, 19.897], [2.125, 6.089, 13.361], [5.566, 1.409, 16.205], [3.36, 0.261, 19.041], [7.182, 6.798, 16.891], [0.73, 9.822, 14.553], [6.52, 5.512, 14.668], [1.193, 6.866, 15.093], [1.481, 9.222, 19.02], [4.579, 4.323, 15.935], [7.132, 5.61, 19.448], [6.488, 1.73, 20.676], [2.184, 1.425, 14.058], [5.496, 8.978, 14.094], [1.432, 2.906, 12.51], [3.412, 9.448, 13.915]]}, "structure_after_r2SCAN": {"cell_angstrom": [10.5, 10.5, 30.0], "elements": "Si O O O O O O O O O Si Si O Si O O O O O Si O O Si Si Si O O Si O O O O O Si Si Si Si O O O Si O Si O O Si O Si O O O O O O O Si Si O O Si O Si Si O O Si O O O O O Si Hf Hf O Hf Hf O O O Hf O Hf O O O O O O O O O O O Hf Hf O O O O O O O O O O O Hf O O O Hf O Hf Hf O Hf O O Hf O Hf Hf O O Hf O O Hf O O Hf Hf O Hf O O O Hf O Hf O O Hf O O O O Lu Eu Lu O Eu Lu O Eu O O O Lu Eu Eu O O O O O O Eu O O Lu Lu O", "tags": "010010000000111110100001100110100011110101010110101010110010011000011110111212122212222222211122112221121221121212111212122211122111212111121221111111111111111111111111111111", "positions_angstrom": [[1.001, 0.464, 6.007], [5.254, 7.957, 11.666], [0.733, 9.462, 5.38], [10.414, 1.648, 5.665], [4.773, 7.529, 15.321], [9.079, 9.995, 8.344], [3.467, 5.588, 7.219], [7.79, 6.24, 5.019], [2.524, 7.428, 5.394], [0.857, 7.606, 7.331], [3.625, 1.691, 6.47], [9.263, 5.832, 5.601], [0.617, 9.23, 9.902], [5.881, 9.409, 11.036], [7.132, 6.256, 11.445], [7.371, 3.744, 11.991], [9.531, 5.106, 11.518], [1.061, 4.887, 7.568], [9.616, 9.877, 12.205], [0.24, 6.236, 7.961], [2.949, 3.075, 6.957], [9.174, 3.035, 7.698], [0.988, 7.881, 5.729], [7.994, 4.912, 11.08], [4.12, 3.582, 10.342], [4.939, 6.402, 5.07], [7.831, 2.153, 5.64], [4.963, 6.001, 14.883], [4.985, 4.983, 10.793], [4.55, 7.909, 7.151], [4.892, 2.304, 9.644], [6.599, 3.22, 7.698], [0.977, 0.293, 7.612], [2.572, 4.368, 7.831], [0.368, 10.188, 11.242], [0.056, 10.401, 8.884], [0.278, 6.059, 11.091], [7.26, 9.101, 10.194], [10.41, 6.859, 5.009], [4.204, 5.831, 13.438], [3.802, 6.824, 6.186], [7.977, 2.3, 9.894], [9.294, 2.764, 6.075], [7.894, 4.817, 9.452], [5.089, 1.95, 5.803], [5.655, 6.525, 10.869], [2.935, 4.055, 9.357], [7.906, 3.385, 8.675], [1.73, 10.457, 12.054], [3.947, 0.714, 7.704], [6.344, 10.288, 12.29], [9.305, 6.053, 7.225], [10.505, 0.976, 10.187], [6.349, 5.993, 7.18], [0.388, 7.298, 12.158], [2.159, 10.571, 13.657], [7.565, 9.588, 8.674], [6.233, 4.165, 5.244], [1.612, 5.197, 11.396], [6.339, 5.727, 5.574], [6.504, 0.295, 8.449], [5.022, 0.79, 8.955], [7.657, 6.879, 15.198], [2.498, 0.951, 5.559], [7.126, 8.416, 7.655], [6.422, 2.822, 6.111], [9.533, 4.225, 5.349], [0.109, 6.436, 9.539], [5.513, 7.071, 9.387], [3.609, 3.109, 11.795], [4.75, 10.157, 10.116], [5.906, 7.376, 7.886], [5.298, 3.642, 20.63], [0.15, 5.674, 19.205], [6.832, 4.905, 21.013], [8.835, 7.607, 24.299], [1.98, 3.378, 20.645], [1.831, 8.861, 22.715], [3.676, 7.595, 20.899], [1.834, 0.886, 22.91], [3.584, 10.273, 23.198], [5.334, 8.861, 22.717], [5.364, 8.745, 20.579], [0.087, 6.457, 24.723], [3.584, 3.65, 24.67], [8.834, 6.134, 22.913], [0.084, 8.897, 24.672], [5.332, 3.61, 22.713], [7.08, 3.649, 24.669], [7.083, 8.899, 24.674], [3.585, 1.21, 24.723], [7.023, 7.628, 20.711], [3.526, 10.051, 20.91], [7.131, 10.1, 21.073], [3.584, 5.022, 23.198], [0.084, 10.272, 23.201], [3.694, 2.388, 20.379], [0.394, 4.749, 20.964], [0.084, 3.648, 24.668], [7.083, 1.21, 24.728], [1.834, 3.612, 22.714], [9.023, 4.592, 18.494], [0.44, 6.164, 17.24], [3.585, 6.459, 24.726], [8.75, 9.767, 18.986], [8.833, 8.861, 22.717], [5.336, 0.885, 22.909], [8.981, 2.818, 17.625], [10.143, 2.207, 13.082], [5.333, 6.136, 22.91], [9.534, 3.534, 15.798], [7.083, 10.272, 23.203], [2.109, 4.494, 18.923], [1.835, 7.606, 24.297], [3.604, 6.167, 19.443], [3.927, 2.267, 17.287], [3.254, 4.141, 17.173], [8.833, 0.885, 22.914], [5.616, 10.063, 18.902], [5.334, 2.357, 24.297], [3.535, 4.876, 21.098], [8.834, 2.357, 24.298], [5.333, 7.607, 24.299], [7.082, 6.46, 24.723], [1.679, 7.114, 19.465], [0.218, 5.205, 15.551], [10.332, 1.278, 17.163], [0.084, 1.209, 24.724], [1.835, 2.358, 24.297], [9.353, 7.043, 19.747], [0.087, 9.768, 20.994], [1.972, 8.75, 20.646], [7.082, 5.022, 23.198], [7.241, 1.916, 17.479], [0.085, 5.022, 23.198], [1.6, 3.688, 16.24], [5.24, 7.385, 18.983], [4.985, 4.672, 18.854], [8.71, 8.67, 20.677], [1.837, 6.136, 22.907], [7.251, 0.768, 19.33], [3.58, 8.9, 24.669], [8.833, 3.611, 22.715], [10.477, 0.448, 19.051], [1.266, 4.613, 13.884], [3.287, 6.267, 17.376], [3.56, 9.42, 17.242], [7.704, 8.255, 14.292], [5.429, 8.568, 17.177], [5.476, 3.809, 13.106], [9.944, 8.372, 13.785], [9.04, 1.834, 19.404], [1.934, 7.996, 16.953], [0.459, 1.962, 15.194], [6.368, 2.104, 13.967], [8.215, 1.59, 12.033], [6.013, 10.06, 15.772], [9.159, 6.342, 14.883], [1.306, 1.765, 19.676], [2.164, 6.351, 13.192], [5.655, 1.648, 15.966], [3.399, 0.684, 18.833], [7.204, 7.063, 16.747], [0.845, 10.069, 14.555], [6.568, 5.789, 14.514], [1.186, 7.179, 14.845], [1.541, 9.658, 18.811], [4.592, 4.577, 15.612], [7.196, 6.0, 19.151], [6.393, 2.118, 20.287], [2.237, 1.698, 13.961], [5.563, 9.188, 13.986], [1.431, 3.142, 12.427], [3.534, 9.782, 13.836]]}, "run_times": ["melt and quench of 2 cells with the learned potential PET-MAD, 64 runs (174 atoms): 2,977 to 5,186 s each on 4 vCPUs (AMD EPYC, Intel Xeon).", "r²SCAN relaxation in VASP, 128 runs (174 atoms): 2,202 to 7,858 s each on 16 vCPUs (AMD EPYC, Intel Xeon).", "HSE06 single point in VASP, 4 runs (174 atoms): 1,638 to 2,605 s each on 16 vCPUs (AMD EPYC, Intel Xeon)."]}